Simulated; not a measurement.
{"formula": "Rh2FeSn", "space_group": "I4/mmm", "property": "band gap", "method": {"name": "HSE06, without phonons or spin–orbit coupling", "program": "dft", "known_error": "In our tests HSE06 closed several narrow gaps, of up to 0.3 eV, and an optical one of 0.75 eV. A zero can also be false where the real crystal has a lower symmetry."}, "notes": ["The remaining notes are on the crystal's structure and ground state.", "r²SCAN can give a metal moments that are too large, or that the real one lacks, and can choose the wrong order."], "caution": "The crystal's structure or ground state is in some doubt; see the notes after the results.", "structure": {"cell": {"a": 4.133, "c": 6.995}, "sites": [["Rh", "4d", 0, 0.5, 0.25], ["Fe", "2a", 0, 0, 0], ["Sn", "2b", 0, 0, 0.5]], "relaxed_in": "r²SCAN", "starting_structure": "a calculated one from the Alexandria database"}, "values": {"band_gap_eV": 0.0}, "ground_state": {"method": "r²SCAN", "program": "dft", "energy_above_hull_meV_per_atom": 0, "band_gap_eV": 0.0, "band_gap_with_spin_orbit_eV": 0.0, "magnetic_order": "ferromagnetic"}, "notes_on_the_results": {"notes": ["Neither spin has a gap at the Fermi level in HSE06.", "The remaining notes are on the crystal's structure and ground state.", "The crystal's relaxation began in space group Pmmn with 8 atoms in the primitive cell, and ended within 0.03 Å of the higher symmetry of space group I4/mmm.", "Learned potentials relaxed some other structures of this formula and put them higher, and DFT didn't calculate them, so one may still be lower."]}, "run_times": {"this_property": ["HSE06 single point with band energies (4 atoms, 245 k-points, bands at 14 k-points, spin-polarised): 16 s on 16 vCPUs (Intel Xeon).", "HSE06 single point (4 atoms, 245 k-points, spin-polarised): 9 s on 16 vCPUs (AMD EPYC).", "Together these used 6.7 vCPU-minutes."]}}